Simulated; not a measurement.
{"formula": "Cs2ZnBr4", "space_group": "Pnma", "property": "surface energy and band edges", "of": {"face": "(0 1 0)", "termination": "Br, with Cs2ZnBr2 at 1.96 Å beneath it as cut"}, "method": {"name": "r²SCAN+rVV10 on a slab, with HSE06 for the band edges that are marked so", "program": "dft", "known_error": "In our tests on ten faces, ionisation energies were on average 0.4 eV off in HSE06 and 0.8 in r²SCAN, and up to 1.1 and 1.7 too low (MgO), and seven faces' affinities 0.3 and 0.4 eV off on average, and up to 0.9 and 1.2; the surface energy is untested."}, "notes": ["The band edges are the crystal's own, and leave out the face's states in the gap.", "The cut isn't flat, but goes round some atoms.", "The cut breaks 14.8 Cs–Br (3.61 to 3.90 Å) bonds per nm², for the two new faces together.", "The slab is bare and stoichiometric. A learned potential (PET-OMat) chose its cut and starting positions, from which r²SCAN+rVV10 relaxed it, with its middle held. A reconstruction may have been missed.", "The remaining notes are on the crystal's structure and ground state.", "The gap of a halide in r²SCAN+rVV10 is typically 25 to 35% too narrow, by our tests."], "structure": {"cell": {"a": 10.167, "b": 7.628, "c": 13.268}, "sites": [["Cs", "4c", 0.0264, 0.25, 0.1657], ["Cs", "4c", 0.3623, 0.25, 0.8971], ["Zn", "4c", 0.2609, 0.25, 0.5789], ["Br", "4c", 0.1889, 0.25, 0.4065], ["Br", "4c", 0.4953, 0.25, 0.6062], ["Br", "8d", 0.1681, -0.0067, 0.6543]], "relaxed_in": "r²SCAN+rVV10", "starting_structure": "a measured one from the Crystallography Open Database", "slab": {"atoms": 84, "thickness_A": 22.9, "surface_cell": {"a": 10.17, "b": 13.27, "gamma": 90.0}}}, "values": {"surface_energy_J_per_m2": 0.2, "ionisation_energy_eV": 6.8, "electron_affinity_eV": 2.31, "ionisation_energy_hse06_eV": 7.28, "electron_affinity_hse06_eV": 2.12, "gap_at_face_eV": 4.31, "filled_surface_states_above_valence_top_eV": 0.18, "tensile_surface_stress_averaged_over_directions_N_per_m": -0.1, "outer_atoms_move_out_from_slab_middle_A": {"Br": -0.11}}, "ground_state": {"method": "r²SCAN+rVV10", "program": "dft", "energy_above_hull_meV_per_atom": 0, "magnetic_order": "none"}, "run_times": {"this_property": ["The learned potential PET-OMat, first guess at the structure, which DFT may not use (28 atoms): 13 s on 4 vCPUs (AMD EPYC).", "The learned potential PET-OMat, screening and relaxations of candidate slabs, 4 runs: from 1.7 min (at most 128 atoms, 1 face) to 9.8 min (at most 128 atoms, 12 faces) on 16 vCPUs (AMD EPYC), summing to 18 min.", "r²SCAN+rVV10 relaxation in a fixed cell, 8 runs (cell with vacuum): from 28 s (28 atoms, 6 k-points, 4 steps) to 3.0 min (84 atoms, 6 k-points, 5 steps) on 16 vCPUs, summing to 12 min.", "r²SCAN+rVV10 single point, 4 runs (28 atoms): from 37 s (12 k-points) to 60 s (6 k-points, cell with vacuum) on 4 vCPUs (Intel Xeon), summing to 2.9 min.", "r²SCAN+rVV10 single point, 11 runs: from 16 s (28 atoms, 18 k-points) to 1.7 min (84 atoms, 4 k-points, cell with vacuum) on 16 vCPUs, summing to 8.2 min.", "r²SCAN+rVV10 single point with band energies, 4 runs (cell with vacuum): from 2.4 min (56 atoms, 6 k-points, bands at 14 k-points) to 4.8 min (84 atoms, 6 k-points, bands at 14 k-points) on 16 vCPUs (Intel Xeon), summing to 15 min.", "r²SCAN+rVV10 single point with band energies (28 atoms, 8 k-points, bands at 1 k-point): 22 s on 4 vCPUs (Intel Xeon).", "HSE06 single point with band energies (28 atoms, 4 k-points, bands at 1 k-point): 20 s on 32 vCPUs (Intel Xeon).", "HSE06 single point, 4 runs (cell with vacuum): from 57 s (28 atoms, 4 k-points) to 2.6 min (56 atoms, 2 k-points) on 16 vCPUs, summing to 6.8 min.", "Together these used 17 vCPU-hours.", "These runs were for 4 cuts of its faces together."]}}